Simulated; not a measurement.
{"material": "amorphous Hf₇₂La₂₀Al₈ oxide", "family": "amorphous high-κ oxides", "design": {"base": "Hf", "second": "La", "second_percent": 20, "third": "Al", "third_percent": 8, "fourth": null, "fourth_percent": 0, "nitrogen": 0}, "nominal_atomic_percent": {"Al": 2.8, "Hf": 25.17, "La": 6.99, "O": 65.03}, "method": "One cell of this glass, which learned potentials quenched from the melt and DFT then relaxed. One cell's values scatter about the glass's. Springs kept the hot anions from pairing. So fast a quench leaves more disorder than a real glass has, and the composition may really crystallise or unmix. VASP then calculated the cells in r²SCAN+rVV10 at one k-point, without spin. A cell counts as relaxed if no force is over 0.15 eV/Å. A learned potential proposes how the ions follow a strain or a field, and directions in which it slides are pinned. That can leave one cell's modulus a fifth too high. The moduli are Voigt's averages, an upper bound. Neighbours are counted within 1.32 times the cation's usual distance to its three nearest anions, and their means are over the cations. The mean bond length averages each kind of bond's median. The formation energy is from the elements' crystals and molecules, whose runs had their own cutoff and k-meshes, with no correction. The electrons' responses are plain r²SCAN's. The spectrum is of independent electrons on a finer mesh, with the empty bands raised by HSE06's shift. Tauc's line is fitted where α is 30,000 to 200,000 per cm, and no gap is given where it ends well below the cells' lowest transitions. The index is at 633 nm, from ε∞ in a finite field, with that spectrum's dispersion.", "check_against_measurements": {"summary": "Against measurements on dense films and bulk glasses of oxides and oxynitrides, this method's mean error, and its root-mean-square error in a change, were: density 1% low and 5% (45 cases); Young's modulus 18% low and 21% (29 cases); index 1% high and 3% (34 cases); dielectric constant κ 3% low and 37% (76 cases); Tauc gap 13% low and 23% (31 cases, and 1 with no value). Over amorphous materials of all sorts, they were 1% high and 2% for 50 bond lengths, and 1% high and 13% for 53 coordination numbers. No formation energy or thermal conductivity was compared.", "properties": {"density": {"bar": "met", "least_change_taken_as_resolved": "12%"}, "Young's modulus": {"bar": "missed, with an error in a change of 21% (23% among films), against a bar of 11% and 64% for predicting no change", "least_change_taken_as_resolved": "26%"}, "refractive index": {"bar": "missed, with an error in a change of 4.1% among films, against a bar of 3.5% and 19% for predicting no change", "least_change_taken_as_resolved": "7%"}, "dielectric constant κ": {"bar": "missed, with an error in a change of 37% (45% among films), against a bar of 15% and 90% for predicting no change", "least_change_taken_as_resolved": "57%"}, "Tauc gap": {"bar": "missed, with an error in a change of 23%, against a bar of 9% and 39% for predicting no change", "least_change_taken_as_resolved": "26%"}, "mean bond length": {"bar": "missed, with an error in a change of 2.7% among films, against a bar of 2% and 22% for predicting no change", "least_change_taken_as_resolved": "4%"}, "mean coordination number": {"bar": "missed, with an error in a change of 13% (15% among films), against a bar of 10% and 69% for predicting no change", "least_change_taken_as_resolved": "17%"}}}, "atoms_in_the_cell": {"Al": 3, "Hf": 26, "La": 7, "O": 67}, "density_g_per_cm3": 8.087, "youngs_modulus_gpa": 114.386, "mean_coordination": 6.278, "mean_bond_length_angstrom": 2.17, "formation_energy_ev_per_atom": -3.692, "static_dielectric_constant": 17.627, "refractive_index": 2.023, "tauc_gap_ev": 5.558, "bulk_modulus_gpa": 105.185, "shear_modulus_gpa": 43.369, "electronic_dielectric_constant": 3.98, "hse06_gap_between_levels_at_gamma_ev": 5.167, "failures": [], "structure_from_the_learned_potential": {"cubic_cell_side_angstrom": 11.19, "positions_angstrom": {"Al": [[0.343, 0.725, 2.947], [6.401, 0.241, 5.142], [2.113, 5.696, 3.245]], "Hf": [[10.698, 3.618, 1.922], [4.485, 8.131, 3.107], [6.215, 11.156, 2.097], [10.753, 10.569, 9.396], [7.71, 4.763, 7.407], [3.294, 0.154, 4.662], [8.913, 1.106, 6.598], [1.174, 2.568, 5.259], [5.175, 8.146, 11.114], [10.07, 3.148, 9.423], [2.26, 7.778, 5.4], [7.992, 5.169, 11.132], [2.415, 2.366, 8.157], [4.836, 4.946, 9.169], [1.247, 1.508, 0.259], [4.013, 2.529, 2.536], [9.061, 9.686, 3.649], [2.889, 10.613, 9.599], [2.449, 7.251, 8.989], [0.68, 10.927, 6.45], [1.237, 5.263, 6.84], [10.553, 6.852, 9.922], [8.826, 1.177, 0.426], [7.491, 3.162, 3.553], [8.317, 8.984, 0.016], [5.412, 5.368, 1.767]], "La": [[9.076, 8.839, 7.017], [5.702, 1.713, 10.125], [5.295, 9.415, 7.535], [1.628, 9.31, 1.578], [4.795, 5.258, 5.251], [2.309, 4.901, 0.301], [9.641, 5.865, 4.795]], "O": [[9.228, 4.102, 3.211], [0.0, 9.421, 7.628], [7.2, 11.021, 0.335], [2.773, 5.185, 9.2], [2.979, 2.206, 4.166], [10.616, 1.505, 1.523], [1.157, 10.553, 10.79], [3.454, 9.9, 3.246], [0.482, 3.534, 11.158], [7.285, 10.697, 6.61], [9.051, 8.101, 4.752], [8.43, 8.929, 1.958], [7.154, 10.448, 3.842], [9.819, 10.656, 5.527], [2.81, 6.722, 7.066], [10.811, 10.262, 2.836], [1.148, 0.468, 4.519], [2.49, 2.778, 1.268], [0.69, 5.249, 2.329], [7.753, 1.548, 2.24], [6.706, 8.816, 9.95], [7.166, 4.382, 1.624], [5.609, 9.212, 1.723], [9.297, 0.041, 8.213], [0.006, 4.261, 5.64], [4.83, 10.906, 5.892], [6.449, 6.554, 0.399], [6.923, 4.631, 9.464], [7.517, 1.706, 5.121], [5.149, 0.915, 3.698], [10.889, 1.615, 6.351], [0.659, 3.406, 8.409], [9.625, 10.502, 11.144], [2.78, 1.497, 10.069], [0.548, 6.494, 8.353], [8.849, 3.021, 7.658], [4.46, 7.056, 9.512], [9.252, 3.525, 0.401], [2.409, 1.175, 6.488], [9.7, 8.6, 9.529], [3.471, 9.325, 11.036], [4.342, 7.839, 5.156], [4.066, 7.062, 1.355], [5.709, 6.496, 3.41], [9.106, 6.882, 0.205], [1.764, 0.408, 1.894], [4.767, 11.07, 8.99], [2.992, 9.094, 8.315], [10.681, 1.369, 10.159], [2.432, 5.521, 4.925], [5.528, 3.689, 3.351], [4.981, 1.33, 1.158], [8.721, 6.371, 7.045], [5.739, 5.376, 7.338], [2.509, 3.684, 6.585], [0.434, 6.952, 5.689], [2.181, 9.733, 5.703], [8.019, 2.009, 10.033], [4.373, 3.051, 8.569], [4.686, 4.385, 11.17], [1.25, 0.288, 8.404], [1.177, 7.245, 10.756], [9.539, 5.121, 9.525], [7.488, 4.454, 5.358], [2.34, 7.492, 3.278], [0.308, 2.54, 3.45], [3.471, 4.777, 2.541]]}}, "structure_relaxed_by_dft": {"cubic_cell_side_angstrom": 11.158, "positions_angstrom": {"Al": [[0.361, 0.722, 2.941], [6.381, 0.239, 5.123], [2.094, 5.681, 3.239]], "Hf": [[10.673, 3.6, 1.912], [4.493, 8.102, 3.11], [6.199, 11.131, 2.086], [10.73, 10.539, 9.38], [7.675, 4.741, 7.386], [3.288, 0.158, 4.645], [8.892, 1.104, 6.575], [1.173, 2.565, 5.246], [5.152, 8.121, 11.087], [10.025, 3.137, 9.395], [2.245, 7.751, 5.389], [7.96, 5.144, 11.102], [2.415, 2.369, 8.136], [4.816, 4.946, 9.141], [1.243, 1.505, 0.25], [3.978, 2.522, 2.514], [9.042, 9.667, 3.644], [2.895, 10.604, 9.565], [2.418, 7.249, 8.966], [0.697, 10.897, 6.441], [1.235, 5.238, 6.853], [10.508, 6.83, 9.918], [8.812, 1.174, 0.42], [7.46, 3.161, 3.541], [8.282, 8.976, 0.014], [5.388, 5.341, 1.764]], "La": [[9.081, 8.802, 6.995], [5.684, 1.749, 10.094], [5.305, 9.375, 7.511], [1.638, 9.279, 1.575], [4.767, 5.228, 5.244], [2.288, 4.903, 0.289], [9.622, 5.838, 4.78]], "O": [[9.201, 4.082, 3.192], [0.048, 9.386, 7.647], [7.196, 10.982, 0.326], [2.738, 5.157, 9.15], [2.965, 2.209, 4.151], [10.598, 1.492, 1.52], [1.165, 10.539, 10.764], [3.463, 9.871, 3.222], [0.458, 3.541, 11.098], [7.279, 10.654, 6.579], [9.016, 8.072, 4.729], [8.421, 8.896, 1.952], [7.126, 10.414, 3.824], [9.814, 10.613, 5.502], [2.786, 6.706, 7.055], [10.802, 10.225, 2.824], [1.153, 0.468, 4.509], [2.425, 2.798, 1.285], [0.663, 5.248, 2.332], [7.739, 1.532, 2.239], [6.672, 8.785, 9.907], [7.151, 4.356, 1.628], [5.619, 9.172, 1.706], [9.286, 0.031, 8.183], [0.013, 4.255, 5.62], [4.823, 10.867, 5.872], [6.417, 6.505, 0.364], [6.884, 4.569, 9.438], [7.497, 1.695, 5.104], [5.138, 0.92, 3.688], [10.86, 1.608, 6.339], [0.649, 3.401, 8.36], [9.616, 10.465, 11.129], [2.792, 1.524, 10.05], [0.52, 6.473, 8.348], [8.807, 3.003, 7.615], [4.412, 7.026, 9.501], [9.215, 3.487, 0.394], [2.413, 1.169, 6.466], [9.657, 8.576, 9.511], [3.472, 9.312, 10.999], [4.336, 7.805, 5.158], [4.051, 7.042, 1.355], [5.715, 6.472, 3.398], [9.073, 6.853, 0.23], [1.793, 0.423, 1.898], [4.762, 11.059, 8.959], [2.97, 9.08, 8.288], [10.648, 1.365, 10.137], [2.409, 5.509, 4.917], [5.497, 3.677, 3.326], [4.956, 1.322, 1.147], [8.698, 6.341, 7.023], [5.72, 5.406, 7.325], [2.52, 3.677, 6.563], [0.418, 6.948, 5.693], [2.182, 9.708, 5.677], [8.015, 1.995, 9.977], [4.381, 3.054, 8.518], [4.652, 4.349, 11.143], [1.262, 0.322, 8.39], [1.169, 7.246, 10.742], [9.479, 5.105, 9.496], [7.442, 4.422, 5.342], [2.345, 7.472, 3.272], [0.305, 2.53, 3.443], [3.449, 4.765, 2.532]]}}, "run_times": ["melt and quench on the learned potential PET-MAD-S 1.6 (with VASP's single points, to correct its pressure), 6 runs (100 to 103 atoms): 3,678 to 6,504 s each on 4 vCPUs (AMD EPYC, Intel Xeon).", "r²SCAN+rVV10 relaxation in VASP, 6 runs (100 to 103 atoms): 396 to 1,614 s each on 16 vCPUs (AMD EPYC, Intel Xeon).", "r²SCAN response to a field in VASP, 4 runs (100 to 103 atoms): 1,484 to 3,148 s each on 16 vCPUs (AMD EPYC, Intel Xeon).", "r²SCAN+rVV10 force constants in VASP, 4 runs (100 to 103 atoms): 1,152 to 2,073 s each on 16 vCPUs (AMD EPYC).", "r²SCAN+rVV10 elastic constants in VASP, 6 runs (100 to 103 atoms): 1,629 to 3,327 s each on 16 vCPUs (AMD EPYC, Intel Xeon).", "HSE06 levels in VASP, 4 runs (100 to 103 atoms): 269 to 629 s each on 16 vCPUs (AMD EPYC, Intel Xeon).", "r²SCAN optical spectrum in VASP, 4 runs (100 to 103 atoms): 778 to 1,107 s each on 16 vCPUs (AMD EPYC, Intel Xeon)."]}